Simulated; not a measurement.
{"formula": "SrCo2Si2", "space_group": "I4/mmm", "property": "surface energy and work function", "of": {"face": "(0 0 1)", "termination": "half a plane of Sr, with Si at 1.61 Å beneath it as cut"}, "method": {"name": "r²SCAN on a slab", "program": "dft", "known_error": "In our r²SCAN tests, work functions were 0.2 eV too low on average and up to 0.7 (37 faces of 16 crystals), and five elements' mean surface energies within 21% of measurement; compounds' are untested."}, "notes": ["Those differ slightly, which adds to the error of any difference between the runs, and can by itself fail a check.", "The slab has no spin, so any moment that Co would take up at the face is left out.", "The surface stress is rough: in our test on one face of a metal, it went from 0.8 to 1.9 N/m with the mesh and the thickness.", "The cut leaves half of one plane on each side, and a face that ends in a whole plane can have very different values.", "The cut breaks 26.2 Sr–Co (3.34 Å) and 26.2 Sr–Si (3.20 Å) bonds per nm², for the two new faces together.", "The slab is bare and stoichiometric. A learned potential (PET-OMat) chose its cut and starting positions, from which r²SCAN relaxed it. A reconstruction may have been missed, and no other thickness was tried."], "values": {"surface_energy_J_per_m2": 1.16, "work_function_eV": 1.73, "tensile_surface_stress_averaged_over_directions_N_per_m": 1.3, "outer_atoms_move_out_from_slab_middle_A": {"Sr": -0.14}}, "structure": {"cell": {"a": 3.906, "c": 10.832}, "sites": [["Sr", "2a", 0, 0, 0], ["Co", "4d", 0, 0.5, 0.25], ["Si", "4e", 0, 0, 0.3516]], "relaxed_in": "r²SCAN", "starting_structure": "a calculated one from the Materials Project", "slab": {"atoms": 30, "thickness_A": 16.2, "surface_cell": {"a": 5.52, "b": 5.52, "gamma": 90.0}}}, "ground_state": {"method": "r²SCAN", "program": "dft", "energy_above_hull_meV_per_atom": 0, "magnetic_order": "none"}, "notes_on_the_results": {"notes": ["Another cut of this face gives 1.22 J/m², as the mean of its two sides."]}, "run_times": {"this_property": ["The learned potential PET-OMat, first guess at the structure, which DFT may not use (5 atoms): 8 s on 4 vCPUs (AMD EPYC).", "The learned potential PET-OMat, screening and relaxations of candidate slabs, 3 runs (at most 112 atoms): from 44 s (1 face) to 3.0 min (12 faces) on 16 vCPUs (AMD EPYC), summing to 4.5 min.", "r²SCAN relaxation in a fixed cell, 4 runs (cell with vacuum): from 15 s (15 atoms, 100 k-points, 4 steps) to 54 s (30 atoms, 49 k-points, 5 steps) on 16 vCPUs (AMD EPYC), summing to 2.5 min.", "r²SCAN single point, 4 runs: from 30 s (5 atoms, 2,352 k-points) to 59 s (5 atoms, 2,450 k-points) on 4 vCPUs (AMD EPYC), summing to 3.0 min.", "r²SCAN single point, 3 runs: from 22 s (10 atoms, 1,200 k-points) to 2.1 min (30 atoms, 98 k-points, cell with vacuum) on 16 vCPUs (AMD EPYC), summing to 3.0 min.", "r²SCAN single point (30 atoms, 100 k-points, cell with vacuum): 59 s on 16 vCPUs (AMD EPYC).", "Together these used 3.2 vCPU-hours.", "These runs were for 4 cuts of its faces together."]}}